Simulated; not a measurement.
{"material": "amorphous Sn₆₇Ge₁₈Zn₉Al₆ oxide", "nominal_atomic_percent": {"Al": 2.08, "Ge": 6.25, "O": 65.28, "Sn": 23.26, "Zn": 3.12}, "how_its_cells_were_made": "The learned potential PET-MAD-S 1.6 cooled 6 melts of about 99 atoms (starting temperature 2900 to 3700 K) at 63 to 82 K/ps, with its pressure corrected to DFT's, to 45% of their starting temperature, and then to 300 K in a few ps. VASP, in r²SCAN+rVV10 without spin, then relaxed each glass's atoms and volume at 0 K. Springs kept the hot anions from pairing. So fast a quench leaves more disorder than a real glass has, and the composition may really crystallise or unmix.", "cell": "Number 5 of 6. One cell's values scatter about the glass's.", "atoms_in_the_cell": {"Al": 2, "Ge": 6, "O": 64, "Sn": 23, "Zn": 3}, "structure": {"method": "A learned potential's quench, last relaxed in r²SCAN+rVV10 by our DFT code.", "cubic_cell_side_angstrom": 10.662, "positions_angstrom": {"Al": [[0.35, 4.53, 5.03], [8.22, 8.73, 7.17]], "Ge": [[6.93, 2.11, 6.74], [8.69, 5.59, 7.14], [3.0, 0.21, 9.69], [7.6, 9.48, 0.62], [1.62, 6.86, 9.72], [2.27, 0.51, 2.1]], "O": [[9.72, 8.78, 3.2], [1.17, 5.15, 9.74], [5.22, 4.0, 3.21], [2.04, 8.3, 5.58], [4.35, 1.64, 4.54], [7.58, 3.27, 5.61], [4.69, 9.54, 4.83], [0.22, 10.13, 6.59], [3.76, 4.62, 5.5], [5.38, 3.0, 7.14], [2.96, 6.66, 0.3], [3.42, 7.01, 3.77], [8.74, 9.96, 8.22], [0.73, 0.01, 1.34], [0.11, 6.31, 1.64], [2.69, 1.24, 0.39], [1.16, 5.92, 4.3], [5.26, 1.57, 1.43], [6.62, 5.91, 5.36], [4.44, 6.9, 6.5], [2.31, 2.9, 9.19], [8.62, 5.02, 10.64], [0.5, 8.09, 10.2], [1.25, 5.0, 6.64], [0.13, 3.28, 1.12], [9.58, 4.41, 8.16], [1.45, 10.52, 8.9], [9.95, 3.88, 3.74], [7.17, 5.0, 7.84], [4.29, 4.99, 8.52], [9.53, 5.69, 5.63], [7.09, 9.87, 2.25], [8.34, 6.15, 2.94], [9.22, 10.2, 0.38], [1.62, 8.35, 2.32], [3.7, 10.15, 2.36], [6.03, 5.37, 1.17], [2.5, 0.57, 6.43], [2.4, 2.22, 2.5], [1.53, 3.05, 4.85], [3.68, 9.31, 10.07], [6.22, 3.47, 9.84], [8.12, 2.0, 8.02], [10.24, 2.02, 9.55], [8.42, 7.9, 0.63], [8.09, 8.69, 5.33], [6.53, 9.93, 10.02], [6.3, 0.5, 6.71], [7.06, 0.96, 4.15], [8.76, 7.17, 7.93], [6.46, 8.47, 7.27], [4.0, 9.48, 7.43], [6.0, 7.58, 3.43], [0.27, 2.24, 7.04], [5.88, 7.15, 9.66], [8.1, 2.31, 0.44], [1.68, 0.01, 3.85], [4.25, 1.05, 8.73], [7.68, 3.74, 2.57], [2.06, 7.4, 8.1], [2.6, 4.58, 2.3], [9.51, 1.02, 5.13], [4.02, 3.84, 0.23], [9.29, 1.17, 2.69]], "Sn": [[1.93, 9.32, 7.32], [8.47, 10.22, 3.79], [6.41, 5.66, 3.22], [0.89, 1.16, 5.34], [6.19, 3.21, 1.28], [10.03, 0.7, 8.04], [0.86, 3.82, 8.21], [10.44, 8.63, 1.3], [2.13, 3.31, 0.73], [5.39, 5.06, 6.74], [5.87, 7.94, 5.37], [2.92, 8.99, 3.83], [4.68, 5.76, 10.42], [3.42, 3.31, 3.94], [1.95, 6.4, 2.46], [5.27, 8.92, 8.89], [2.61, 6.34, 5.74], [9.88, 1.4, 0.82], [4.41, 2.99, 9.02], [8.25, 3.42, 9.44], [8.47, 2.49, 4.0], [9.44, 4.82, 1.87], [4.43, 0.44, 6.14]], "Zn": [[5.49, 0.47, 2.94], [9.17, 7.2, 4.31], [7.95, 6.71, 9.87]]}}, "density": {"method": "The volume that VASP's r²SCAN+rVV10 gave after the learned potential's quench.", "known_error": "It was 4% from the measured density (root mean square) in 45 oxide glasses and dense films.", "g_per_cm3": 6.08}, "thermal_conductivity": {"method": "Calculated by the harmonic theory of Allen and Feldman, in r²SCAN+rVV10 without spin, by our plane-wave PAW DFT code. That relaxed the cell's atoms again at its volume, to 0.003 eV/Å, and found its force constants by perturbation theory, at 500 eV and Γ. They were interpolated to 4×4×4 wavevectors, with the long-ranged forces of the Born charges. A mode's diffusivity sums its couplings to the others by the heat flux, and we gave that sum's delta function a Gaussian's standard deviation of 1.2 meV, which is four spacings of the lower half of the modes. The modes have Bose–Einstein statistics, and the structure is frozen at every temperature. Anharmonicity, the long free paths of sound waves, any electrons' heat and a film's interfaces are left out.", "known_error": "It usually reads low, and it failed its check on films. For about 55 bulk oxide glasses at room temperature, it gave a median 0.8 of the measured value, and 0.65 to 1.1 for eight in ten. About a quarter of those were measured as diffusivities, which we multiplied by our own heat capacities. For 19 oxide and nitride films the median was 0.8 too, but that range was 0.5 to 1.6, and it predicted the changes between one laboratory's films no better than assuming none. In–Zn and In–Ga–Zn oxides read 0.45 to 0.75, and no oxide of Hf or Zr could be checked. Other temperatures are nearly unchecked, and the cold values can be much lower still, as Si₃N₄'s was at 100 K.", "at_300_k_w_per_m_k": 0.752, "along_x_y_and_z_at_300_k_w_per_m_k": [0.718, 0.757, 0.781], "by_temperature_w_per_m_k": {"100 K": 0.405, "150 K": 0.543, "200 K": 0.638, "250 K": 0.705, "300 K": 0.752, "400 K": 0.811, "500 K": 0.843, "600 K": 0.863}}, "dielectric_response": {"method": "Perturbation theory in r²SCAN+rVV10 by our DFT code, on a shifted 2×2×2 mesh, with the ions' part from the harmonic modes at Γ. One soft mode can dominate that part in a cell.", "known_error": "These weren't themselves checked against measurements. In 356 oxide cells both constants were a median 2% above those of a method in VASP, whose static constant erred by about 25% against measured oxides. That one was 1.6 to 1.8 times too high for five of nine films with much La or Zr, and only 0.4 to 0.6 of the four highest measured constants, those of Nb₂O₅, SrTa₂O₆, LaLuO₃ and a bismuth borate.", "electronic_dielectric_constant": 4.07, "static_dielectric_constant": 13.4, "mean_born_charges_e": {"Al": 3.0, "Ge": 3.49, "O": -2.01, "Sn": 4.12, "Zn": 2.34}}, "run_times": ["r²SCAN+rVV10 relaxation, perturbation theory with a field and Allen–Feldman sums in our DFT code (98 atoms): 796 s on 16 vCPUs (AMD EPYC)."]}